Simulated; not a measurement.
{"formula": "YSc2Sn", "space_group": "Cmcm", "property": "orbital make-up of the electronic states", "method": {"name": "r²SCAN, with Löwdin's projections of the states", "program": "our DFT code", "known_error": "In our tests on 61 crystals, our DFT code and VASP agreed within 0.05 eV on a centre and 1 point on a share nine times in ten, but another choice of orbitals often changes a share by 10 to 60% of itself, and typically moves a centre by 0.1 eV, or by 0.3 for an early metal's d and 0.7 for a metal's p."}, "notes": ["Our DFT code projects the states on free atoms' orbitals, made orthogonal by Löwdin's method, and our own script averages over energy, so counts and shares are approximate.", "A shell's centre is the mean energy of the middle 80% of its filled states, over all its element's atoms, and its marks are the means around their 10% and 90% points. Its count includes its share of the bonds, so a formally empty shell has one too.", "Energies are from the Fermi level, and states are counted down to −17 eV. A shell may have gaps between its marks, so its centre is a mean and needn't be a level. Weight in a distant band can pull a mark far out, and the centre too.", "Densities of states are of both spins, and are converged to about 5%, except beside narrow peaks and in dips. Those at the Fermi level are averaged over about 0.1 eV, so beside a steep edge they take in its tail.", "The rest of the states lies in shells that aren't named, such as most elements' outer s, or in no orbital, as between the atoms. Most metals' empty p shells aren't projected on, so their neighbours' counts and shares take in part of that weight.", "The d shells of Y and Sc are wide enough to take in part of the neighbours' states, so their weight in the filled states and at the Fermi level can be too high.", "These states are calculated without spin–orbit coupling, which would split Sn 5p.", "The remaining notes are on the crystal's structure and ground state.", "r²SCAN can give a metal moments that are too large, or that the real one lacks, and can choose the wrong order."], "values": {"filled_shells": {"Y 4d": {"electrons_per_atom": 1.9, "centre_eV": -1.75, "lower_mark_eV": -5.6, "upper_mark_eV": -0.4}, "Sc 3d": {"electrons_per_atom": 1.8, "centre_eV": -0.96, "lower_mark_eV": -2.6, "upper_mark_eV": -0.2}, "Sn 5s": {"electrons_per_atom": 1.4, "centre_eV": -7.56, "lower_mark_eV": -8.1, "upper_mark_eV": -5.8}, "Sn 5p": {"electrons_per_atom": 3.4, "centre_eV": -2.12, "lower_mark_eV": -3.5, "upper_mark_eV": -0.9}}, "states_at_the_fermi_level_per_eV_per_atom": 0.65, "mean_states_per_eV_per_atom_in_ranges_from_the_fermi_level": {"−1.5 to 0 eV": 0.92, "−0.3 to 0 eV": 0.71, "0 to 0.3 eV": 0.91, "0 to 1.5 eV": 1.06}, "shares_at_the_fermi_level_percent": {"Sc 3d": 50, "Y 4d": 37, "Sn 5p": 4, "the rest": 8}, "states_at_the_fermi_level_per_eV_per_atom_of_its_element": {"Y 4d": 0.97, "Sc 3d": 0.65, "Sn 5s": 0.007, "Sn 5p": 0.11}}, "structure": {"cell": {"a": 4.401, "b": 21.272, "c": 4.495}, "sites": [["Y", "4c", 0, 0.1898, 0.25], ["Sc", "4c", 0, 0.56, 0.25], ["Sc", "4c", 0, 0.945, 0.25], ["Sn", "4c", 0, 0.3401, 0.25]], "relaxed_in": "r²SCAN", "starting_structure": "a calculated one from the Alexandria database"}, "ground_state": {"method": "r²SCAN", "program": "our DFT code", "energy_above_hull_meV_per_atom": 23, "magnetic_order": "antiferromagnetic"}, "notes_on_the_results": {"notes": ["Within 1.5 eV of the Fermi level the density of states, per eV and atom and averaged over about 0.1 eV, is highest (1.31) at +0.45 eV. Within 1.5 eV of the Fermi level it is lowest (0.61) at −0.05 eV."]}, "run_times": {"this_property": ["Our DFT code, r²SCAN single point with density of states (16 atoms, 128 k-points, 840-point k-mesh for the density of states, spin-polarised): 2.4 min on 16 vCPUs (AMD EPYC)."]}}